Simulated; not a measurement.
{"step": "Ta(CH3)3Cl2* + Al* → Ta(CH3)3Cl* + AlCl*", "covered_by": "Al*, 24 in the cell, or 17.2 a nm²", "face": "Al₃Ta(110)", "about": "Part of a network of reactions for the thermal atomic layer deposition of Al3Ta on itself. The slab was cut from the crystal at rev-vdW-DF2's lattice (a = 3.846, c = 8.550 Å), and is 8.1 Å thick, with its lowest 57% of atoms held and Al outermost. In rev-vdW-DF2 it had the lowest surface energy of 23 endings of 9 low-index faces that aren't polar, each in its smallest cell, at chemical potentials midway between those of the film's equilibria with its two neighbouring solids. In rev-vdW-DF2's tests of this slab with Cl, CO and an adatom, a finer k-mesh than the energies' moved an energy of adsorption by up to 0.01 eV (0.7%), a wider cell (where the site was the same) by 0.01 eV (0.6%), and more held layers by 0.04 eV (2.3%), where the percentages are of those energies' mean size.", "method": "Plane-wave PAW DFT in our DFT code. rev-vdW-DF2 made the structures and vibrations, from starts that learned potentials proposed, and r²SCAN+rVV10, optB88-vdW and RPBE are single points on those structures. optB88-vdW is close kin to rev-vdW-DF2, so their agreement shows little. RPBE has no dispersion, so it binds large fragments too weakly, to the slab and to each other. A star marks what is adsorbed. Energies are electronic, with no zero-point energy unless they say so. PET-MAD ran with D3 dispersion. The slab is Al66Ta18, with its lowest 48 atoms held, in a cell of 1.40 nm² by 30 Å, with a dipole correction. Its k-mesh is 2×2 shifted for structures and 3×3 for energies, which are extrapolated from a Gaussian smearing of 0.2 eV. Each energy had a search for lower electronic states. rev-vdW-DF2's also tested for a magnet, and the other methods have spin only where it found one. In a bond or a structure the slab's atoms are marked (s) and the layer's (l), and z is from the slab's highest atom under the layer alone. Atoms count as bonded within 1.22 times the sum of their covalent radii plus 0.1 Å, and hollows of different stacking aren't told apart. Wavenumbers are with the slab held still, so by the reduced mass the stretch of a bond to one of its atoms is too low, by up to about half where that atom is much the lighter. The layer is held still too, so the stretch of a heavy atom's bond to one of its light atoms can be several times too low. The layer serves as the surface. Its atoms stay near their places in the lowest arrangement found in which all touch the slab, and none of the slab's moves by over about 1.8 Å. Each energy is taken against that layer alone. Whatever the equation names is added to the whole layer. Whether such a layer would form, or last at a process's temperature, isn't tested here. Each reactant and product is at its lowest found, in a cell of its own with the whole layer. But Ta(CH3)3Cl2* was sought by landing the free molecule, so a lower form may lie behind a barrier. A path may pass through such a form, and the values still count from the given one.", "the_layer_alone_in_rev-vdW-DF2": {"copies_by_their_bonds": {"Al to 1 Al": 12, "Al to 5 Al": 6, "Al to 4 Al and 1 Ta": 6}, "contacts_of_bonding_length_between_copies": {"Al–Al": 72}}, "search": "The learned potential PET-MAD began 18 scans and 40 guesses with the bonds half made, and refined the lowest. DFT tried 2 of its lowest paths, and a lower one may exist. Moves between sites are taken to be faster than the step.", "known_errors": ["Against 15 barriers of small molecules on Ru, Rh, Ir and NiAl, derived from measurements (three are those of functionals that match molecular beams, one of them RPBE), the mean absolute error was 0.41 eV (46% of the mean size) in rev-vdW-DF2, 0.50 (55%) in r²SCAN+rVV10, 0.35 (39%) in optB88-vdW and 0.16 (18%) in RPBE. On average rev-vdW-DF2 put the 7 from the gas 0.56 eV (77%) too low, the 5 splittings on the surface 0.29 eV (31%) too low and the 3 recombinations 0.28 eV (22%) too high. In rev-vdW-DF2, 29 differences between them of over 0.2 eV (0.87 on average) were 58% off, and 86% had the right sign. So rev-vdW-DF2 missed our pass mark (0.2 eV and 25%, with differences under 50% off and 85% right in sign). RPBE met it. Trends between faces are barely tested. No measured case had a halogen, a precursor or a large ligand, or was on Mo or a silicide.", "In all 26 whole reactions that were checked against tabulated enthalpies (of metal halides, carbonyls and RuO₄), all four methods put the way from the gaseous precursor to the film too far uphill, by a mean 1.6 to 1.9 eV a molecule (47% to 57% of the mean size). Their spread doesn't show this error, and how it's shared among the steps is unknown.", "That check is of clean faces. Among spectators only two values were checked, water's binding among O on Ru and CO's barrier to burning among O on Rh (with 0.44 of a layer, against the measured 0.5), and the mean absolute error was 0.18 eV (20% of the mean size) in rev-vdW-DF2, 0.33 (37%) in r²SCAN+rVV10, 0.18 (21%) in optB88-vdW and 0.27 (30%) in RPBE. These are too few for a pass.", "A lower arrangement may exist. A fragment that is no step's reactant has seldom had such a start.", "Of 161 random states and tops on covered faces, a search twice as long from another seed found one lower by over 0.1 eV for 29 (18%), by 1.12 eV at most, and only a higher one for 25. It found one for 1 of the 2 that had none.", "In 14 random cases with no spin in the narrower cells, VASP's r²SCAN+rVV10 gave the saddles' heights over their two ends within 0.008 eV of this program's on average (1.0% of their mean size), and 0.04 eV at worst."], "outcome": "The top is a saddle that was converged on DFT's forces, with a negative curvature along its mode. DFT relaxations from its two sides gave the structures before and after it. Those could stop at 0.05 eV/Å, so either may be a shelf and no true minimum.", "top_above_the_reactants_eV": {"covered": {"rev-vdW-DF2": 0.54, "r²SCAN+rVV10": 0.44, "optB88-vdW": 0.59, "RPBE": 0.98, "range": "0.54 eV, 85% of their mean size (0.15 eV without RPBE)"}}, "rates": {"about": "By transition-state theory, at kT/h over the highest in free energy of the top and the two sides, with no tunnelling, diffusion or count of equivalent paths. Where two fragments meet, a constant is per site, and is to be multiplied by both coverages. The adsorbate's atoms vibrate harmonically on a rigid slab, with imaginary modes and those under 50 cm⁻¹ raised to that, which understates the entropy of what is loosely bound. They leave out the layer's own vibrations and the entropy of its arrangements. The products apart have no energy here, so no rise to them is counted.", "°C": [200, 300, 400], "forward": {"rev-vdW-DF2_zero_point_change_to_the_top_eV": 0.0, "rev-vdW-DF2_prefactor_over_the_top_at_300_°C_per_s": "2.1e+11", "log10_rate_constant_per_s": {"rev-vdW-DF2": [5.6, 6.6, 7.3], "r²SCAN+rVV10": [6.6, 7.4, 8.0], "optB88-vdW": [5.0, 6.1, 6.9], "RPBE": [0.9, 2.7, 4.0], "range": [5.7, 4.7, 4.0], "range_without_RPBE": [1.6, 1.3, 1.1]}}}, "in_rev-vdW-DF2": {"apart": {"Ta(CH3)3Cl2*": "no bond to the slab", "Al*": "Al to 5 Al"}, "along_the_path": {"before": {"eV_against_the_top_on_the_structures_mesh": -0.15, "parting_Ta1–Cl14_Å": 2.65, "forming_Cl14–Al16_Å": 3.54, "bonded": "Ta to 1 Al; Cl to 1 Al; Al to 6 Al"}, "top": {"eV_against_the_top_on_the_structures_mesh": 0.0, "parting_Ta1–Cl14_Å": 2.8, "forming_Cl14–Al16_Å": 2.51, "bonded": "Ta to 1 Al; Cl to 1 Al; Al to 5 Al"}, "after": {"eV_against_the_top_on_the_structures_mesh": -0.86, "parting_Ta1–Cl14_Å": 3.87, "forming_Cl14–Al16_Å": 2.15, "bonded": "Ta to 2 Al; Al to 5 Al"}}, "at_the_top": {"bonds_to_the_slab_Å": {"Ta1–Al(l)": [2.98], "Cl14–Al(l)": [2.62], "Al16–Al(l)": [2.63, 2.63, 2.67, 2.91, 2.92]}, "own_bonds_Å": {"Ta1–C2": 2.17, "Ta1–C6": 2.15, "Ta1–C10": 2.15, "Ta1–Cl14": 2.8, "Ta1–Cl15": 2.31, "Cl14–Al16": 2.51}, "bader_charge_e": -0.48, "bader_charges_e": {"Ta1": 1.98, "C2": -0.44, "C6": -0.4, "C10": -0.47, "Cl14": -0.83, "Cl15": -0.55, "Al16": 0.23}, "work_function_eV": {"the_layer_alone": 4.35, "with_it": 4.36}, "wavenumbers_cm-1": "49i 25 30 46 53 59 90 108 126 131 150 179 186 200 215 221 240 250 296 311 354 452 475 507 546 548 574 621 657 672 1129 1140 1160 1340 1352 1355 1359 1376 1385 2836 2857 2911 2923 2931 2992 3002 3011 3017", "structure_Å": "Ta1 0.00 0.00 5.87; C2 0.53 2.07 5.46; H3 0.21 2.57 6.40; H4 -0.05 2.54 4.65; H5 1.59 2.27 5.29; C6 1.77 0.18 7.07; H7 2.65 0.27 6.40; H8 1.74 1.07 7.72; H9 1.91 -0.71 7.70; C10 0.79 -1.92 5.34; H11 0.97 -2.44 6.30; H12 1.70 -2.01 4.72; H13 -0.04 -2.46 4.83; Cl14 -2.46 1.15 5.19; Cl15 -1.38 -0.67 7.60; Al16 -4.22 2.24 3.78; Al(l) 0.29 0.05 2.91; Al(l) -2.43 0.16 2.77; Al(l) -5.32 4.46 2.77; Al(l) -3.61 2.20 1.22; Al(l) -5.24 0.03 2.77; Al(l) -2.48 4.32 2.73"}}, "notes": ["The equation's Al* is a further atom on the whole layer, which is often bound more weakly than the layer's own, and its coverage isn't the layer's. Handing the same piece to the layer's own atoms is another step, the plain splitting.", "Ta(CH3)3Cl2* is bound differently on the clean face (Cl to 1 Al), so the two faces' values are of unlike states.", "Ta(CH3)3Cl2* is taken as it lands from the gas, with no full bond from its Ta to the slab. A form with one may be much lower, and may be the one in which it lands on another face.", "The clean face's top is no saddle."], "run_times": ["a search for a fragment's layers with the learned potential PET-MAD (114 atoms): 2,377 s on 16 vCPUs (AMD EPYC).", "anneals by molecular dynamics, and relaxations with a learned potential, and not DFT (108 atoms): 143 s on one shared H100.", "relaxations with a learned potential, and not DFT (108 atoms): 1 s on one shared H100.", "rev-vdW-DF2 relaxation of a slab in our DFT code, 2 runs (108 atoms): 69 to 143 s each on 16 vCPUs (AMD EPYC, Intel Xeon).", "rev-vdW-DF2 single point on a slab in our DFT code, with a search for lower electronic states, 4 runs (108 to 124 atoms): 59 to 454 s each on 16 vCPUs (AMD EPYC, Intel Xeon).", "a search for a fragment's poses with the learned potential PET-MAD (123 atoms): 991 s on 16 vCPUs (Intel Xeon).", "a search for a step's saddles with the learned potential PET-MAD (124 atoms): 3,090 s on 16 vCPUs (AMD EPYC).", "rev-vdW-DF2 search for a saddle and its ends in our DFT code, with the learned potential PET-MAD choosing the steps (124 atoms): 4,298 s on 16 vCPUs (Intel Xeon).", "r²SCAN+rVV10 single point on a slab in our DFT code, with a search for lower electronic states, 2 runs (108 to 124 atoms): 346 to 368 s each on 16 vCPUs (Intel Xeon).", "optB88-vdW single point on a slab in our DFT code, with a search for lower electronic states, 2 runs (108 to 124 atoms): 53 to 175 s each on 16 vCPUs (AMD EPYC, Intel Xeon).", "RPBE single point on a slab in our DFT code, with a search for lower electronic states, 2 runs (108 to 124 atoms): 61 to 69 s each on 16 vCPUs (Intel Xeon).", "rev-vdW-DF2 force constants of an adsorbate by finite differences in our DFT code, 3 runs (124 atoms): 682 to 1,397 s each on 16 vCPUs (Intel Xeon)."]}